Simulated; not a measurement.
{"formula": "K6Co2O7", "space_group": "P2_1/c", "property": "effective masses", "method": {"name": "r²SCAN+U without spin–orbit coupling or phonons, as the bare bands' conductivity masses, averaged over each edge's carriers at 300 K", "program": "The DFT code and BoltzTraP2 26.3.1"}, "notes": ["A carrier's mass is the harmonic mean over directions.", "The distance to the next band is the least at one k-point, among the states within 0.1 eV of the edge.", "The moments are held in their order, which a real crystal may have lost at 300 K. Another order, even of nearly the same energy, can halve or double a heavy mass.", "Values are capped at 50 mₑ. A heavier mass is only rough, and the interpolation's noise can make it far too light.", "These masses can depend strongly on the U, and with the same U two codes differed by a quarter in one of our tests. Real carriers in such a crystal may hop as small polarons, which are left out.", "Coordinates of k are in the reciprocal axes of the conventional cell.", "The remaining notes are on the crystal's structure and ground state.", "In our tests on oxides, the gap in r²SCAN with a U missed measured ones by 0.5 eV on average, and was about as often too wide as too narrow.", "r²SCAN+U can choose the wrong magnetic order, or give one to a crystal that really has none."], "caution": "Some of these results are doubtful; see the notes after them.", "values": {"electron_mass_mₑ": 41, "electron_masses_by_direction_mₑ": {"at 5° from a": 18, "at 5° from the normal to the ab plane": "over 50", "along b": "over 50"}, "electron_density_of_states_mass_mₑ": 18, "effective_density_of_conduction_states_at_300_K_per_cm3": 1.9e+21, "conduction_bottom_at": "zone-boundary point k = (0.5, 0.5, 0)", "distance_to_the_next_conduction_band_of_its_spin_eV": 0.0, "hole_mass_mₑ": 20, "hole_masses_by_direction_mₑ": {"at 12° from c": 10, "at 12° from the normal to the bc plane": 25, "along b": "over 50"}, "hole_density_of_states_mass_mₑ": 12, "effective_density_of_valence_states_at_300_K_per_cm3": 1e+21, "valence_top_at": "zone-boundary point k = (0, 0.5, 0)", "distance_to_the_next_valence_band_of_its_spin_eV": 0.0}, "structure": {"cell": {"a": 6.551, "b": 9.07, "c": 11.023, "beta": 124.07}, "sites": [["K", "4e", 0.0808, 0.204, 0.2134], ["K", "4e", 0.3046, 0.5259, 0.0591], ["K", "4e", 0.4385, 0.1513, 0.0703], ["Co", "4e", 0.1883, 0.6428, 0.6357], ["O", "2a", 0, 0, 0], ["O", "4e", 0.0041, 0.1987, 0.4303], ["O", "4e", 0.2508, 0.5922, 0.8087], ["O", "4e", 0.4658, 0.6655, 0.6428]], "relaxed_in": "r²SCAN+U (U = 2.3 eV on Co)", "starting_structure": "a calculated one from the Materials Project"}, "ground_state": {"method": "r²SCAN+U", "program": "dft", "energy_above_hull_meV_per_atom": 0, "magnetic_order": "antiferromagnetic"}, "notes_on_the_results": {"notes": ["Electrons, whose edge lies at the zone-boundary point k = (0.5, 0.5, 0): 18.4 mₑ at 5° from a, 58 at 5° from the normal to the ab plane and 1700 along b, with a harmonic mean of 41.5. Their density-of-states mass, with all bands and valleys, is 18.1 mₑ. At the edge's own wavevector, the next band of its spin lies 0.04 eV higher. Among the states within 0.1 eV of the edge, that vertical distance falls to zero.", "Holes, whose edge lies at the zone-boundary point k = (0, 0.5, 0): 10.5 mₑ at 12° from c, 25.2 at 12° from the normal to the bc plane and 78 along b, with a harmonic mean of 20.4. Their density-of-states mass, with all bands and valleys, is 11.9 mₑ. At the edge's own wavevector, the next band of its spin lies 0.11 eV lower. Among the states within 0.1 eV of the edge, that vertical distance falls to zero.", "HSE06 puts the valence top at zone-boundary point k = (0.5, 0.5, 0), so the holes' masses may differ from these.", "The gap of these bands, 1.89 eV, is well under HSE06's, 3.23, but HSE06 can overstate the gaps of such compounds, so either may be the nearer.", "The interpolation failed our checks on a uniform k-mesh of 112 points, so these masses are from one of 270, with any finer points near the band edges."], "on_the_method": {"known_error": "We have no test on magnets or on bands as narrow as its electrons' and holes', whose masses depend strongly on the functional and the U, and whose real carriers often hop as small polarons."}}, "run_times": {"this_property": ["r²SCAN+U single point with band energies, 10 runs (30 atoms, 72 k-points, spin-polarised): from 77 s (bands at 38 k-points) to 5.2 min (bands at 320 k-points) on 16 vCPUs (AMD EPYC), summing to 36 min.", "BoltzTraP2, band interpolation and Boltzmann transport, 2 runs (30 atoms, 20 bands): 7 s (103 irreducible k-points) and 11 s (718 irreducible k-points) on 4 vCPUs.", "Together these used 9.6 vCPU-hours."]}}